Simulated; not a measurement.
{"formula": "HfS2", "space_group": "R-3m", "property": "dielectric response", "method": {"name": "r²SCAN perturbation theory for the field, and r²SCAN+rVV10 finite displacements for the vibrations, at 0 K", "program": "dft", "known_error": "In our tests against measurements, in r²SCAN, electronic permittivities over 5, in transition metals' compounds, were typically 16% too high (12 crystals), and static ones from 20 to 40 were 16% off (20, mostly measured at room temperature)."}, "notes": ["In our tests on crystals that have gaps under 1.5 eV and no Pb or Bi, the electronic permittivity was up to 40% off.", "The indices and the reflectance, at normal incidence, hold well below the gap and above the vibrations, and the polarisability is by Clausius and Mossotti's relation. A single permittivity is a mean over directions, and the single index and the reflectance follow from the mean electronic permittivity. The principal indices are listed lowest first, and the birefringence is their spread.", "Tensors have x along a and y in the plane of a and b, and a Born tensor is that of the atom at its site's listed position, with a row for each direction of the field.", "The listed frequencies are harmonic, at Γ and transverse, with each degenerate set given once. Stability away from Γ wasn't calculated.", "The values leave out spin–orbit coupling.", "The remaining notes are on the crystal's structure and ground state.", "The gap in r²SCAN+rVV10 is typically 20 to 30% too narrow, by our tests."], "caution": "The crystal's structure or ground state is in some doubt; see the notes after the results.", "values": {"static_permittivity": 25.2, "electronic_permittivity": 7.24, "ionic_permittivity": 18.0, "refractive_index": 2.69, "principal_refractive_indices": [2.106, 2.94, 2.94], "birefringence": 0.834, "reflectance_below_the_gap": 0.21, "electronic_polarisability_Å3_per_formula_unit": 11.1, "static_permittivity_tensor": [[35.3, 0, 0], [0, 35.3, 0], [0, 0, 5.02]], "electronic_permittivity_tensor": [[8.65, 0, 0], [0, 8.65, 0], [0, 0, 4.44]], "born_charges_e": [{"site": "Hf", "mean": 5.0, "tensor": [[6.54, 0, 0], [0, 6.54, 0], [0, 0, 1.92]]}, {"site": "S", "mean": -2.5, "tensor": [[-3.27, 0, 0], [0, -3.27, 0], [0, 0, -0.96]]}], "infrared_active_frequencies_cm-1": [156, 308], "permittivity_that_each_adds": [17.8, 0.2], "other_optical_frequencies_cm-1": [263, 334], "highest_polar_longitudinal_frequency_cm-1": 328}, "measured": ["Measured on HfS2 (CdI2 type, P-3m1): electronic permittivity 5.3 (in the basal plane, 298 K, infrared reflectance).", "Measured on HfS2 (P-3m1): electronic permittivity 6.2 (in the basal plane).", "Measured on HfS2 (1T, P-3m1): highest zone-centre phonon 340.2 cm⁻¹ (300 K, Raman scattering).", "Measured on HfS2 (P-3m1): highest zone-centre phonon 336 cm⁻¹ (single crystal, Raman scattering).", "Measured on HfS2 (1T, P-3m1): highest zone-centre phonon 337.4 cm⁻¹ (single crystal, 300 K, Raman scattering).", "Measured on HfS2 (P-3m1): refractive index 2.49.", "Measured on HfS2 (CdI2 type, P-3m1): static permittivity 23.1 (in the basal plane, 298 K, infrared reflectance).", "Measured on HfS2 (P-3m1): static permittivity 23.1 (in the basal plane, infrared reflectivity)."], "structure": {"cell": {"a": 3.633, "c": 18.021}, "sites": [["Hf", "3a", 0, 0, 0], ["S", "6c", 0, 0, 0.2536]], "relaxed_in": "r²SCAN+rVV10", "starting_structure": "a calculated one from the Alexandria database"}, "ground_state": {"method": "r²SCAN+rVV10", "program": "dft", "energy_above_hull_meV_per_atom": 7, "magnetic_order": "none"}, "notes_on_the_results": {"notes": ["Of the 18.0 that the ions add to the mean permittivity, 17.8 comes from the vibration at 156 cm⁻¹ (kinetic energy 74% S and 26% Hf). The polar vibrations' mean frequency, weighted by what each adds and taken over inverse squares, is 157 cm⁻¹.", "The lowest optical vibration's kinetic energy is 74% S and 26% Hf, and the highest one's 100% S.", "The structure's symmetry forbids piezoelectricity.", "The remaining notes are on the crystal's structure and ground state.", "The crystal lies 7 meV per atom above another structure of this formula, in space group P-3m1."]}, "run_times": {"this_property": ["r²SCAN+rVV10 finite-difference Γ-point phonons with their ground state (3 atoms, 242 k-points): 16 s on 4 vCPUs (AMD EPYC).", "r²SCAN DFPT permittivity and Born charges with their ground state (3 atoms, 242 k-points, further k-points of its own for the field's response): 16 s on 4 vCPUs (AMD EPYC).", "Together these used 2.1 vCPU-minutes."]}}